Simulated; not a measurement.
{"formula": "CeAl2", "space_group": "Fd-3m", "property": "the elastic constants, and the bulk, shear and Young's moduli", "method": {"name": "small strains, starting from the crystal as relaxed in revPBE+D3", "program": "our DFT code", "run_in": "revPBE+D3", "as_run": ["Our DFT code strained the relaxed crystal, in revPBE+D3."], "in_general": "The cell is strained slightly along each independent direction, its atoms are relaxed, and the elastic constants are read from the stresses, in the ground state's own method and magnetic order. The moduli are Hill's means for a dense polycrystal at 0 K. They say how a perfect crystal gives at first, and nothing of when it yields or breaks. Our DFT code, VASP or ABINIT gives the forces and stresses, and our own scripts fit the constants to them. Outside our DFT code they also relax the atoms, and they correct VASP's stress for its cutoff."}, "notes": ["Our DFT code strained the relaxed crystal, in revPBE+D3."], "values": {"bulk_modulus_in_GPa": 80, "shear_modulus_in_GPa": 54, "Young's_modulus_in_GPa": 132}, "structure": {"origin_choice": 2, "cell": {"a": 7.805}, "sites": [["Ce", "8a", 0.125, 0.125, 0.125], ["Al", "16d", 0.5, 0.5, 0.5]], "relaxed_in": "revPBE+D3", "starting_structure": "a measured one from the Crystallography Open Database"}, "notes_on_the_results": {"notes": ["Elastic constants in GPa (atoms relaxed under strains of about 2%): C₁₁ = 176, C₁₂ = 31.7, C₄₄ = 44.3.", "A polycrystal, by Hill's mean: bulk modulus 79.8 GPa, shear modulus 53.9 GPa, Young's modulus 132 GPa, Poisson's ratio 0.22."]}, "run_times": {"this_calculation": ["Our DFT code, revPBE+D3 relaxation in a fixed cell for the elastic constants, 3 runs (6 atoms, 12×12×12 k-mesh, spin-polarised): from 17 s (1 step) to 95 s (3 steps) on 16 vCPUs (Intel Xeon), summing to 3.4 min."]}}